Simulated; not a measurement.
{"formula": "Y3CSb", "space_group": "P4/mbm", "property": "plasma frequency and Fermi velocity", "method": {"name": "r²SCAN", "program": "The DFT code and BoltzTraP2 26.3.1", "known_error": "In our tests on 28 metals, its plasma frequencies missed the measured ones by 13% in the median and were mostly too high, most of all in the magnets Fe and FeSn, at 1.7 and 2.6 times the measured."}, "notes": ["BoltzTraP2 interpolated the bands from 100 irreducible k-points. The sums over the Fermi surface are at 300 K, without spin–orbit coupling. The plasma frequency is Drude's, unscreened. All electrons are taken to have one mean free path λ, which isn't calculated. Correlations that make electrons heavier are left out."], "caution": "The crystal's structure or ground state is in some doubt; see the notes after the results.", "values": {"plasma_frequency_eV": 3.29, "rms_fermi_velocity_1e5_m_per_s": 3.59, "resistivity_times_mean_free_path_1e-16_ohm_m2": 18.1, "lowest_plasma_frequency_eV": 3.06, "highest_plasma_frequency_eV": 3.71, "resistivity_times_mean_free_path_along_best_axis_1e-16_ohm_m2": 13.1, "resistivity_times_mean_free_path_along_worst_axis_1e-16_ohm_m2": 22.3}, "structure": {"cell": {"a": 6.855, "c": 4.926}, "sites": [["Y", "2a", 0, 0, 0], ["Y", "4h", 0.213, 0.713, 0.5], ["C", "2b", 0, 0, 0.5], ["Sb", "2d", 0, 0.5, 0]], "relaxed_in": "r²SCAN", "starting_structure": "a calculated one from the Alexandria database"}, "ground_state": {"method": "r²SCAN", "program": "dft", "energy_above_hull_meV_per_atom": 46, "magnetic_order": "none"}, "notes_on_the_results": {"notes": ["The plasma frequency is 3.06 eV in the ab plane and 3.71 along c, with a root mean square of 3.29. On their own k-mesh, these sums have 0.74 states per eV and atom at the Fermi level.", "The resistivity times λ is 22.3 × 10⁻¹⁶ Ω m² in the ab plane and 13.1 along c, with a harmonic mean of 18.1.", "The remaining notes are on the crystal's structure and ground state.", "The crystal lies 46 meV per atom above another structure of this formula, one from OQMD in space group Cmcm."]}, "run_times": {"this_property": ["r²SCAN single point with band energies (10 atoms, 180 k-points, bands at 42 k-points): 15 s on 4 vCPUs (AMD EPYC).", "r²SCAN single point with band energies, 2 runs (10 atoms, 180 k-points): 8 s (bands at 100 k-points) and 14 s (bands at 320 k-points) on 16 vCPUs (AMD EPYC).", "BoltzTraP2, band interpolation and Boltzmann transport, 2 runs (10 atoms, 5 bands): 3 s (42 irreducible k-points) and 3 s (100 irreducible k-points) on 4 vCPUs (AMD EPYC).", "Together these used 7.3 vCPU-minutes."]}}